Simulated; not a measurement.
{"formula": "PbS", "space_group": "Fm-3m", "property": "a dopant's or impurity's charge states, levels and formation energy", "of": {"defect": "Mo on Pb's site"}, "series": ["Guests on Pb's site in PbS (Fm-3m)", "Mo on Pb's site in different crystals"], "results": {"r²SCAN+rVV10": {"method": {"name": "r²SCAN+rVV10 supercell at one k-point, searched from several starting structures in PBEsol, corrected for its size, and set against HSE06's band edges, with the energies of the states that are stable or nearly so from a larger supercell of 128 atoms at four k-points", "program": "VASP 6.6.1 for the supercells and the alignment of the band edges, and our DFT code for the host's permittivities, gap in HSE06 and competing phases, with our own scripts for the search, the relaxations and the size correction", "known_error": "As it's run here, against 33 measured levels of 4d and 5d metals on a site (21 in Si or Ge), this method was 0.18 eV off on average, or 14% of the gap (35% at worst), and mostly too high, where guessing mid-gap is 26% off. Any that it didn't find in the gap (5) count as at its edge. That passed our mark. For impurities of all sorts it missed our pass mark in Ge, since it lacked over a fifth of the levels and it often mistook the change from one guest to another: 29 levels were 24% of the gap off on average, and mostly too high. The tests of the method as it's run here weren't blind: the calculation, and our rules for which values count, were refined after results on those cases had been seen, though nothing was fitted to them. Formation energies were checked only for 8 interstitial 3d metals in Si, and were 0.43 eV (16%) from measured ones on average, and mostly too low.", "formation_energies": "They are VASP's, all lowered by 0.04 eV, which is our DFT code's difference from it on single points at a charge of +1, each with its own elements. That is because VASP's PAW files here are lighter."}, "values": {"host_band_gap_in_HSE06_eV": 0.8, "stable_charges": [4, 3, 2, 1, 0], "further_charges_may_be_stable": true, "transition_levels": [{"charges": "+4/+3", "above_valence_band_eV": 0.07, "below_conduction_band_eV": 0.74}, {"charges": "+3/+2", "above_valence_band_eV": 0.08, "below_conduction_band_eV": 0.72}, {"charges": "+2/+1", "above_valence_band_eV": 0.12, "below_conduction_band_eV": 0.69}, {"charges": "+1/0", "above_valence_band_eV": null, "below_conduction_band_eV": null}], "formation_energy_with_fermi_level_at_valence_band_top_eV": {"+4": 0.64, "+3": 0.7, "+2": 0.79, "+1": 0.9, "0": null}, "formation_energy_with_fermi_level_in_mid_gap_eV": 1.31, "growth_for_these_energies": {"favours_the_defect": "most", "chemical_potentials_from_elements_at_0_K_eV": {"Mo": -0.3, "Pb": 0.0}, "in_equilibrium_with": ["elemental Pb", "solid MoS₂ from the Materials Project"]}, "unpaired_electrons": {"+4": 0, "+3": 1, "+2": 2, "+1": 3}}, "bader_charges": {"method": "Bader's partition of r²SCAN+rVV10's density in our DFT code, on VASP's structures and spins, in units of e. They are usually much smaller than formal charges.", "by_the_cell's_charge": {"+4": {"guest": 1.7, "atom_that_it_replaces": 1.06, "nearest_neighbours": [{"element": "S", "count": 6, "mean_charge": -0.91, "in_the_perfect_crystal": -1.06}]}, "+3": {"guest": 1.62, "atom_that_it_replaces": 1.06, "nearest_neighbours": [{"element": "S", "count": 6, "mean_charge": -0.96, "in_the_perfect_crystal": -1.06}]}, "+2": {"guest": 1.54, "atom_that_it_replaces": 1.06, "nearest_neighbours": [{"element": "S", "count": 6, "mean_charge": -1.0, "in_the_perfect_crystal": -1.06}]}, "+1": {"guest": 1.42, "atom_that_it_replaces": 1.06, "nearest_neighbours": [{"element": "S", "count": 6, "mean_charge": -1.04, "in_the_perfect_crystal": -1.06}]}}}, "second_code": {"method": "Our DFT code repeated the stable states in r²SCAN+rVV10 as single points on VASP's structures and spins, with its own PAW files and its own energies of the elements. It then searched each for a lower electronic state, with the spin free and the atoms held. The structures, the band edges, any change in a larger supercell and any hydrogen-like estimate are taken from the first calculation, so those aren't checked.", "levels_above_valence_band": {"(+4/+3)": {"VASP_eV": 0.07, "dft_eV": 0.07, "difference_as_percent_of_the_gap": 0.4}, "(+3/+2)": {"VASP_eV": 0.08, "dft_eV": 0.08, "difference_as_percent_of_the_gap": -1.0}, "(+2/+1)": {"VASP_eV": 0.12, "dft_eV": 0.1, "difference_as_percent_of_the_gap": -1.5}}, "formation_energy_from_the_elements_in_mid_gap": {"VASP_eV": 1.04, "dft_eV": 1.0, "difference_as_percent": -3.7}, "search_by_charge": {"+4": "It found no state more than 0.05 eV lower.", "+3": "It found no state more than 0.05 eV lower.", "+2": "It found no state more than 0.05 eV lower.", "+1": "It found no state more than 0.05 eV lower."}}, "g0w0": {"method": "Our DFT code ran G₀W₀ from r²SCAN, without spin–orbit coupling, on the host's own cell, with a k-mesh of 4×4×4, and on the defect's closed shells, with the supercell's 54 sites and one k-point. A closed shell's quasiparticle gives the level with the atoms held, and our own code corrects that for the cell's size, taking its charge as a point. VASP's energy of the relaxation that follows is added where an electron leaves, and subtracted where one arrives. A level that takes several electrons at once is the mean of its steps. These levels weren't converged in the cell's size or checked against measurements, and a d or f level can depend strongly on the functional from which G₀W₀ starts.", "host's_gap_eV": 0.97, "levels": {"(+4/+3)": {"r²SCAN+rVV10's_level_as_percent_of_HSE06's_gap": 8, "G₀W₀'s_level_above_its_valence_band_eV": 0.33, "as_percent_of_its_gap": 34, "steps": [{"from_charge": 4, "to_charge": 3, "G₀W₀'s_level_with_the_atoms_held_eV": 0.45, "r²SCAN+rVV10's_relaxation_energy_eV": 0.18, "change_in_a_larger_supercell_eV": 0.06}]}}}}, "HSE06": {"method": {"name": "HSE06 supercell at one k-point, with the atoms relaxed from where r²SCAN+rVV10 left them after a search in PBEsol, and corrected for its size, with r²SCAN+rVV10's changes of energy in a larger supercell of 128 atoms at four k-points", "program": "Our DFT code, after the semilocal runs in VASP 6.6.1, with our own scripts for the search, the relaxations and the size correction", "known_error": "As it's run here, against 33 measured levels of 4d and 5d metals on a site (21 in Si or Ge), this method was 0.12 eV off on average, or 10% of the gap (32% at worst), and mostly too high, where guessing mid-gap is 26% off. Any that it didn't find in the gap (6) count as at its edge. That passed our mark. For impurities of all sorts it missed our pass mark in Ge, since it lacked over a fifth of the levels and it often mistook the change from one guest to another: 30 levels were 24% of the gap off on average, and mostly too high. The tests of the method as it's run here weren't blind: the calculation, and our rules for which values count, were refined after results on those cases had been seen, though nothing was fitted to them."}, "values": {"host_band_gap_eV": 0.8, "stable_charges": [1, 0], "further_charges_may_be_stable": true, "transition_levels": [{"charges": "+1/0", "above_valence_band_eV": null, "below_conduction_band_eV": null}]}}, "DD-RSH-CAM": {"method": {"name": "DD-RSH-CAM supercell at one k-point, with the atoms relaxed from where r²SCAN+rVV10 left them after a search in PBEsol, and corrected for its size, with r²SCAN+rVV10's changes of energy in a larger supercell of 128 atoms at four k-points", "program": "Our DFT code, after the semilocal runs in VASP 6.6.1, with our own scripts for the search, the relaxations and the size correction", "known_error": "As it's run here, against 31 measured levels of 4d and 5d metals on a site (21 in Si or Ge), this method was 0.17 eV off on average, or 13% of the gap (32% at worst), and mostly too high, where guessing mid-gap is 25% off. Any that it didn't find in the gap (6) count as at its edge. That passed our mark. It gave no value for 2 more. For impurities of all sorts it missed our pass mark in Ge, since it lacked over a fifth of the levels and it often mistook the change from one guest to another: 30 levels were 23% of the gap off on average, and mostly too high. The tests of the method as it's run here weren't blind: the calculation, and our rules for which values count, were refined after results on those cases had been seen, though nothing was fitted to them."}, "values": {"host_band_gap_eV": 0.59, "stable_charges": [1, 0], "further_charges_may_be_stable": true, "transition_levels": [{"charges": "+1/0", "above_valence_band_eV": null, "below_conduction_band_eV": null}]}}}, "agreement": "The functionals r²SCAN+rVV10, HSE06 and DD-RSH-CAM agree that this defect can turn positive (a donor level), but not on its charges: in r²SCAN+rVV10 it is stable at a charge of +4, +3, +2, +1 and 0; in HSE06 and DD-RSH-CAM at +1 and 0. A level counts here however deep it is, and needn't dope the crystal. Further charges may be stable in each. No level has a value in two of them. Levels that aren't settled in r²SCAN+rVV10, HSE06 and DD-RSH-CAM are left out of this comparison, and may differ more. These results aren't independent: the hybrids start from r²SCAN+rVV10's structures and spins, or from each other's, and try no other charge, and r²SCAN+rVV10 takes HSE06's band edges.", "formation_energy_from_the_elements_in_mid_gap": {"about": "The guest comes from its element at 0 K, and any atom that it replaces returns to its own, so no compound limits their chemical potentials. The Fermi level is in the middle of HSE06's gap, and each method has its own lowest charge there. The elements have r²SCAN's structures and magnetic orders in each method, but for weak moments and moves worth under 0.05 eV, and any change that r²SCAN found in a larger supercell is added in each. Unless it's noted otherwise, the r²SCAN and rev-vdW-DF2 values are VASP's, shifted by our DFT code's difference from it on single points in r²SCAN. The HSE06 value comes from the same code and supercells as its levels, with no dispersion forces. The rev-vdW-DF2 value comes from single points in VASP on r²SCAN's structures and spins, at each charge within 0.5 eV of the lowest in r²SCAN. HSE06's and rev-vdW-DF2's formation energies haven't been checked against measurements.", "r²SCAN+rVV10": {"program": "VASP, shifted towards our DFT code", "charge": 1, "energy_eV": 1.0}, "HSE06": {"no_value": "It isn't settled in this method."}, "rev-vdW-DF2": {"program": "VASP, shifted towards our DFT code", "charge": 1, "energy_eV": 1.51}, "agreement": {"on_the_sign": "they agree", "spread_eV": 0.51, "spread_as_percent_of_the_mean_size": 41}}, "explaining_quantities": {"about": "These are for the first supercell, and the charges that came out stable, except those whose energy is only an estimate. Each functional relaxes from the last one's structure, and stops once it's predicted to gain under 8 meV more (16 in r²SCAN, after its first step), so distances may be a few hundredths of an Å off its own minimum, or still the last one's. One k-point can split bonds that should be equal, by as much as 6% for a soft centre in a narrow gap, and so a splitting of that size doesn't show a real distortion. A guest's move off its site may be false too. Orbitals are Kohn–Sham ones at the supercell's one k-point, which misses the band edges, and count from that functional's own valence-band top with no correction for the cell's charge, so they aren't transition levels. The nearest atoms needn't all be bonded.", "host_band_edges_on_r²SCAN+rVV10's_structure_with_the_mean_potentials_aligned": {"r²SCAN+rVV10": {"valence_band_top_eV": 0.0, "conduction_band_bottom_eV": 0.6}, "HSE06": {"valence_band_top_eV": -0.15, "conduction_band_bottom_eV": 0.66}}, "host_static_permittivity_in_r²SCAN_principal_values": [217.1, 217.1, 217.1], "r²SCAN+rVV10": {"moments_and_shares": "within VASP's atomic spheres", "nearest_atoms_of_the_replaced_atom_Å": {"S": [2.97, 2.97, 2.97, 2.97, 2.97, 2.97]}, "by_charge": {"+4": {"nearest_atoms_Å": {"S": [2.42, 2.42, 2.48, 2.48, 2.49, 2.49]}, "guest_off_its_site_Å": 0.01, "largest_move_of_a_host_atom_Å": 0.56, "the_cell's_moment_μB": 0, "highest_filled_orbital": {"eV": -0.55, "percent_on_the_guest": 10}, "lowest_empty_orbital": {"eV": 0.19, "percent_on_the_guest": 66}}, "+3": {"nearest_atoms_Å": {"S": [2.49, 2.5, 2.5, 2.51, 2.51, 2.51]}, "guest_off_its_site_Å": 0.0, "largest_move_of_a_host_atom_Å": 0.48, "the_cell's_moment_μB": 1, "moment_on_the_guest_μB": 1.41, "highest_filled_orbital": {"eV": -0.26, "percent_on_the_guest": 52}, "lowest_empty_orbital": {"eV": 0.04, "percent_on_the_guest": 46}}, "+2": {"nearest_atoms_Å": {"S": [2.53, 2.53, 2.54, 2.54, 2.55, 2.6]}, "guest_off_its_site_Å": 0.04, "largest_move_of_a_host_atom_Å": 0.46, "the_cell's_moment_μB": 2, "moment_on_the_guest_μB": 1.93, "highest_filled_orbital": {"eV": -0.14, "percent_on_the_guest": 35}, "lowest_empty_orbital": {"eV": 0.1, "percent_on_the_guest": 52}}, "+1": {"nearest_atoms_Å": {"S": [2.55, 2.59, 2.59, 2.59, 2.63, 2.63]}, "guest_off_its_site_Å": 0.02, "largest_move_of_a_host_atom_Å": 0.42, "the_cell's_moment_μB": 3, "moment_on_the_guest_μB": 2.49, "highest_filled_orbital": {"eV": -0.06, "percent_on_the_guest": 43}, "lowest_empty_orbital": {"eV": 0.91, "percent_on_the_guest": 11}}}}, "HSE06": {"moments_and_shares": "Hirshfeld's and Voronoi's, in our DFT code", "nearest_atoms_of_the_replaced_atom_Å": {"S": [2.97, 2.97, 2.97, 2.97, 2.97, 2.97]}, "by_charge": {"+1": {"is_settled": false, "nearest_atoms_Å": {"S": [2.54, 2.56, 2.57, 2.58, 2.6, 2.6]}, "guest_off_its_site_Å": 0.03, "largest_move_of_a_host_atom_Å": 0.44, "the_cell's_moment_μB": 3, "moment_on_the_guest_μB": 2.47, "highest_filled_orbital": {"eV": -0.22, "percent_on_the_guest": 19}, "lowest_empty_orbital": {"eV": 1.17, "percent_on_the_guest": 3}}}}, "DD-RSH-CAM": {"moments_and_shares": "Hirshfeld's and Voronoi's, in our DFT code", "nearest_atoms_of_the_replaced_atom_Å": {"S": [2.97, 2.97, 2.97, 2.97, 2.97, 2.97]}, "by_charge": {"+1": {"is_settled": false, "nearest_atoms_Å": {"S": [2.54, 2.56, 2.57, 2.58, 2.6, 2.6]}, "guest_off_its_site_Å": 0.03, "largest_move_of_a_host_atom_Å": 0.45, "the_cell's_moment_μB": 3, "moment_on_the_guest_μB": 2.5, "highest_filled_orbital": {"eV": -0.33, "percent_on_the_guest": 12}, "lowest_empty_orbital": {"eV": 0.98, "percent_on_the_guest": 3}}}}}, "structure": {"host": {"relaxed_in": "r²SCAN+rVV10", "relaxed_by": "our DFT code", "cell": {"a": 5.942}, "sites": [["Pb", "4a", 0, 0, 0], ["S", "4b", 0.5, 0.5, 0.5]], "starting_structure": "a measured one from the Crystallography Open Database"}, "defect_in_r²SCAN+rVV10": {"supercell_vectors_Å": [[8.913, 0.0, -8.913], [0.0, 8.913, -8.913], [8.913, 8.913, 0.0]], "the_16_nearest_atoms_from_the_guest_by_charge_Å": {"+4": [["S", 0.0, 2.42, -0.02], ["S", 0.0, -2.42, -0.01], ["S", -0.02, -0.02, 2.48], ["S", -2.48, -0.01, 0.01], ["S", 2.49, -0.02, -0.03], ["S", 0.02, -0.01, -2.49], ["Pb", -0.01, 2.94, 2.97], ["Pb", 2.98, 2.94, -0.01], ["Pb", 2.98, -0.01, 2.96], ["Pb", -2.99, 2.96, 0.0], ["Pb", -2.98, -2.97, 0.0], ["Pb", 0.01, -2.96, -2.99], ["Pb", 0.0, 2.95, -3.0], ["Pb", -2.97, -0.01, -2.98], ["Pb", 0.0, -2.98, 2.99], ["Pb", 2.99, -2.97, -0.01]], "+3": [["S", 0.0, -2.49, 0.0], ["S", 0.0, 2.5, 0.0], ["S", -2.5, 0.0, 0.02], ["S", -0.02, 0.0, 2.51], ["S", 2.51, 0.0, -0.02], ["S", 0.02, 0.0, -2.51], ["Pb", -2.95, -2.95, 0.01], ["Pb", 0.01, -2.95, -2.95], ["Pb", 2.96, 2.96, -0.01], ["Pb", 0.0, 2.96, 2.96], ["Pb", -2.96, 0.01, -2.96], ["Pb", 0.0, 2.96, -2.96], ["Pb", 2.97, -2.96, 0.0], ["Pb", 0.0, -2.96, 2.97], ["Pb", -2.96, 2.97, 0.0], ["Pb", 2.96, 0.0, 2.97]], "+2": [["S", 2.53, -0.01, -0.02], ["S", -0.02, -0.01, 2.53], ["S", -2.54, 0.0, 0.02], ["S", 0.02, 0.0, -2.54], ["S", 0.0, 2.55, 0.0], ["S", -0.02, -2.6, -0.02], ["Pb", -2.92, 0.02, -2.92], ["Pb", -2.9, -2.94, 0.04], ["Pb", 0.05, -2.94, -2.9], ["Pb", -2.89, 3.0, 0.04], ["Pb", 0.05, 3.0, -2.89], ["Pb", 0.04, -2.94, 3.0], ["Pb", 3.0, -2.95, 0.04], ["Pb", 2.98, 0.02, 2.97], ["Pb", 0.03, 2.99, 2.97], ["Pb", 2.97, 2.99, 0.03]], "+1": [["S", -0.01, 2.55, -0.01], ["S", 0.0, -0.02, 2.59], ["S", 2.59, -0.02, 0.0], ["S", -0.02, -2.59, -0.02], ["S", -2.63, -0.02, -0.03], ["S", -0.03, -0.02, -2.63], ["Pb", -2.89, -2.95, 0.04], ["Pb", 0.04, -2.95, -2.89], ["Pb", -2.88, 2.96, 0.03], ["Pb", 0.04, 2.97, -2.88], ["Pb", -2.93, 0.01, -2.94], ["Pb", -2.92, 0.01, 2.99], ["Pb", 2.99, 0.01, -2.92], ["Pb", 0.05, 2.96, 2.97], ["Pb", 2.98, 2.96, 0.05], ["Pb", 0.05, -2.94, 3.0]]}}}, "notes": {"on all the methods": ["Charges from +4 to −2 were calculated, in a supercell of 54 atoms whose images lie 12.6 Å apart. There, at one mean-value k-point, away from Γ, VASP relaxed 62 defect structures with PBEsol, and then, with r²SCAN+rVV10, the best at each charge that the defect held. A relaxation stops, often at its first step in the second functional, once it is predicted to gain under 4 meV more in the first or 8 meV in the second (16 after its first step), and that gain is counted. One that runs out of steps may have up to 50 meV left. The size correction (after Kumagai and Oba) uses a static permittivity of over 200. Of the structures in PBEsol, 32 began from random distortions, at charges of +4, +3, +2 and +1. Where PBEsol left other forms near the best there, the lowest few were relaxed in r²SCAN+rVV10 too. That stage found no clearly lower state that is counted. Since the first supercell's size can decide between close structures, four more of them, at charges of +4 and +3, were relaxed in r²SCAN+rVV10 in a larger one too. No clearly lower state came of that.", "Only the nearest neighbours are listed, so longer bonds may be left out.", "Every value leaves out spin–orbit coupling, which in r²SCAN+rVV10 narrows the host's gap by 0.48 eV (82%).", "The host was relaxed with its symmetry kept. On a coarser k-mesh that both codes took, VASP's gap with the supercell's PAW files differs from our DFT code's in HSE06 by +0.011 eV (+1.4%), and in DD-RSH-CAM by +0.051 eV (+8.7%). The conduction-band bottom is set by our DFT code's gap, so depths below it from VASP's cells would change by as much against VASP's own.", "DD-RSH-CAM's share of exact exchange comes from the electronic permittivity in r²SCAN, and wasn't made self-consistent. Fitted to the screening in the random-phase approximation on r²SCAN's bands, its inverse range is 1.22 Å⁻¹.", "Spin–orbit coupling closes the host's gap in r²SCAN, or nearly does, and may invert its bands, so that gap's change may understate how far the edges move.", "The search can still miss a lower structure. In 91 settled defects of a random sample, twelve further random starting structures at each charge that they held lowered the least energy at some Fermi level by over 0.1 eV in 11, in r²SCAN's first supercell. The median of those falls was 0.4 eV (17% of the gap), and the largest 1.9 eV. Counting unstable charges too, 27 of 424 states fell by over 0.1 eV. This record's values include no such further random structures.", "To scale any error here, 0.1 eV is 12% of this crystal's gap in HSE06. The tests and other runs of ours that the methods' notes cite mostly used earlier builds of the programs."], "on r²SCAN+rVV10": ["Aligned by the mean electrostatic potential, HSE06's valence-band top lies 0.15 eV below r²SCAN+rVV10's, and its conduction-band bottom 0.06 eV above r²SCAN+rVV10's, whose gap is 0.60 eV with the supercell's settings. Unless it is said below, a deep level stays put while those edges move, so its depth changes by that edge's shift.", "With r²SCAN+rVV10, VASP also relaxed the states that are stable or nearly so in a larger supercell, of 128 atoms whose images lie 16.8 Å apart, and corrected them likewise. That changed their energies by +0.04 eV at +4, +0.09 eV at +3, +0.03 eV at +3 with the electron trapped, +0.08 eV at +2 and +0.04 eV at +1. In that cell they and the perfect crystal were last relaxed with four k-points in place of one, which by itself changed their energies by up to 0.09 eV, except that a state with a trapped or a widely spread carrier kept one, and takes that change from a state without it. The results include those changes, while the structures are the first cell's. Any other charge takes the change of the nearest one that was repeated without a trapped carrier. Counting from the valence-band top, the first cell alone gave (+4/+3) at 0.01 eV; (+3/+2) at 0.10 eV; (+2/+1) at 0.15 eV; (+1/0) not settled.", "The level (+1/0) isn't given: a further electron may well be held like the one before it, but this method can't show how deeply. It isn't known whether the defect can turn negative.", "At a charge of +4, it has 6 S at 2.42 to 2.49 Å, where Pb had 6 S at 2.97 Å. At a charge of +3, with one unpaired electron and 76% of the atoms' spin on one Mo, it has 6 S at 2.50 Å, where Pb had 6 S at 2.97 Å. At a charge of +2, with two unpaired electrons and 84% of the atoms' spin on one Mo, it has 6 S at 2.53 to 2.60 Å, where Pb had 6 S at 2.97 Å. At a charge of +1, with three unpaired electrons and 95% of the atoms' spin on one Mo, it has 6 S at 2.55 to 2.63 Å, where Pb had 6 S at 2.97 Å.", "Where Mo has a partly filled d or f shell, its levels are less sure, since r²SCAN misplaces such a shell. That near the valence-band top, and at so high a charge, (+4/+3), (+3/+2) and (+2/+1) may not lie in the gap at all, given the error of the correction for the cell's size.", "These further numbers aren't settled. By r²SCAN+rVV10's own states, at +4, +3, +2, +1, 0 and −2, (+1/0) lies 1.72 eV inside the conduction band.", "These numbers aren't settled, and are only for information. With the Fermi level at the valence-band top, the formation energy came out at 1.71 eV or less at a charge of 0. A bound isn't a run's energy, but that of the next charge with a weakly bound carrier added.", "No formation energy is given at a charge of −2, where the spin that lay lowest in PBEsol had some of its charge in a band, so that the one that was kept may be an excited state.", "The level (+4/+3) lies inside r²SCAN's own valence band, and would leave the gap if it moved with that edge to HSE06's. The level (+3/+2) lies inside r²SCAN's own valence band, and would leave the gap if it moved with that edge to HSE06's. The level (+2/+1) lies inside r²SCAN's own valence band, and would leave the gap if it moved with that edge to HSE06's. The charges +3 and +2 are stable by 0.02 eV at most, which is within this method's error, so they may not all be stable.", "The chemical potentials rest on energies at 0 K in r²SCAN+rVV10, by our DFT code, of the elements, the host and any competing phases, each relaxed within its symmetry and searched for lower magnetic states in small cells. Those phases were picked from lists of known and predicted crystals by earlier calculations and learned potentials' estimates, so one may have been missed. Unmeasured cells that seem to be only the host with a little of the guest weren't counted."], "on HSE06": ["Our DFT code then relaxed the perfect cell and nine of the defect's structures in HSE06, on the same lattice but without dispersion forces. The perfect cell's atoms hardly moved. The valence-band top is the perfect cell's highest level, moved by HSE06's step from its k-point to the true top, and the gap of 0.8 eV is HSE06's by our DFT code.", "At each structure's end our DFT code searched for a lower electronic state, with the net spin free. The atoms were held in that search, so it can miss a state that is lower only once they have moved. At a charge of 0 it found a state 1.40 eV lower, with a net moment of 4.0 μB, which isn't counted, since a carrier is in a band or a wide orbital there, which gains too much by exchange with itself in so small a cell. At a charge of −2 it found a state 0.42 eV lower, with a net moment of 4.0 μB, which isn't counted, since a carrier is in a band or a wide orbital there, which gains too much by exchange with itself in so small a cell.", "With r²SCAN+rVV10, VASP also relaxed the states that are stable or nearly so in a larger supercell, of 128 atoms whose images lie 16.8 Å apart, and corrected them likewise. That changed their energies by +0.04 eV at +4, +0.09 eV at +3, +0.08 eV at +2 and +0.04 eV at +1. In that cell they and the perfect crystal were last relaxed with four k-points in place of one, which by itself changed their energies by up to 0.09 eV, except that a state with a trapped or a widely spread carrier kept one, and takes that change from a state without it. HSE06 wasn't run in that cell, and its energies at those charges are given the same changes. Any other charge takes the change of the nearest one that was repeated without a trapped carrier. Where its own electron is spread and not trapped, that state takes the change of the one without it.", "As the Fermi level rises through the gap, the defect's charge goes from +1 to 0. (+1/0) isn't settled: at a charge of 0, a further electron may well be held like the one before it, but this method can't show by how much. It isn't known whether the defect can turn negative.", "Counting from the valence-band top, the study from r²SCAN+rVV10's energies, in the same gap, has (+4/+3) at 0.07 eV; (+3/+2) at 0.08 eV; (+2/+1) at 0.12 eV; (+1/0) not settled.", "At a charge of +1, with three unpaired electrons and 82% of the atoms' spin on one Mo, it has 6 S at 2.54 to 2.60 Å, where Pb had 6 S at 2.97 Å.", "The defect's own relaxation in HSE06 gained 0.06 eV at +4, 0.03 eV at +3, 0.03 eV at +2, 0.02 eV at +1, 0.05 eV at 0 and 0.06 eV at −2.", "Where Mo has a partly filled d or f shell, its levels are less sure, since its starting structures and spins come from semilocal functionals, and a hybrid too can misplace such a shell.", "These further numbers aren't settled. Another state at a charge of 0 isn't counted, since some of the charge is in a band. If it is counted, then by HSE06's own states, at +4, +3, +2, +1, 0 and −2, (+1/0) lies 0.28 eV inside the conduction band. The energy of so spread an electron depends on the cell. At its one k-point, the perfect crystal's lowest empty level lies 0.35 eV above the conduction-band bottom, and the electron gains up to 0.09 eV by exchange with itself."], "on DD-RSH-CAM": ["Our DFT code then relaxed the perfect cell and nine of the defect's structures in DD-RSH-CAM, on the same lattice but without dispersion forces. The perfect cell's atoms hardly moved. The valence-band top is the perfect cell's highest level, moved by DD-RSH-CAM's step from its k-point to the true top, and the gap of 0.6 eV is DD-RSH-CAM's by our DFT code. DD-RSH-CAM's share of exact exchange falls from 100% at short range to 7% at long range, which is the inverse of the crystal's electronic permittivity, and is half way between at 0.4 Å.", "At each structure's end our DFT code searched for a lower electronic state, with the net spin free. The atoms were held in that search, so it can miss a state that is lower only once they have moved. At a charge of 0 it found a state 1.51 eV lower, with a net moment of 4.0 μB, which isn't counted, since a carrier is in a band or a wide orbital there, which gains too much by exchange with itself in so small a cell. At a charge of −2 it found a state 0.66 eV lower, with a net moment of 2.0 μB, which isn't counted, since a carrier is in a band or a wide orbital there, which gains too much by exchange with itself in so small a cell.", "With r²SCAN+rVV10, VASP also relaxed the states that are stable or nearly so in a larger supercell, of 128 atoms whose images lie 16.8 Å apart, and corrected them likewise. That changed their energies by +0.04 eV at +4, +0.09 eV at +3, +0.08 eV at +2 and +0.04 eV at +1. In that cell they and the perfect crystal were last relaxed with four k-points in place of one, which by itself changed their energies by up to 0.09 eV, except that a state with a trapped or a widely spread carrier kept one, and takes that change from a state without it. DD-RSH-CAM wasn't run in that cell, and its energies at those charges are given the same changes. Any other charge takes the change of the nearest one that was repeated without a trapped carrier. Where its own electron is spread and not trapped, that state takes the change of the one without it.", "As the Fermi level rises through the gap, the defect's charge goes from +1 to 0. (+1/0) isn't settled: at a charge of 0, a further electron may well be held like the one before it, but this method can't show by how much. It isn't known whether the defect can turn negative.", "Counting from the valence-band top, the study from r²SCAN+rVV10's energies, in HSE06's gap of 0.8 eV, has (+4/+3) at 0.07 eV; (+3/+2) at 0.08 eV; (+2/+1) at 0.12 eV; (+1/0) not settled. That puts (+4/+3) 0.74 eV, (+3/+2) 0.72 eV and (+2/+1) 0.69 eV below HSE06's conduction-band bottom.", "At a charge of +1, with three unpaired electrons and 83% of the atoms' spin on one Mo, it has 6 S at 2.54 to 2.60 Å, where Pb had 6 S at 2.97 Å.", "The defect's own relaxation in DD-RSH-CAM gained 0.06 eV at +4, 0.03 eV at +3, 0.02 eV at +2, 0.02 eV at +1, 0.04 eV at 0 and 0.03 eV at −2.", "Where Mo has a partly filled d or f shell, its levels are less sure, since its starting structures and spins come from semilocal functionals, and a hybrid too can misplace such a shell.", "These further numbers aren't settled. Another state at a charge of 0 isn't counted, since some of the charge is in a band. If it is counted, then by DD-RSH-CAM's own states, at +4, +3, +2, +1, 0 and −2, (+1/0) lies 0.28 eV inside the conduction band. The energy of so spread an electron depends on the cell. At its one k-point, the perfect crystal's lowest empty level lies 0.37 eV above the conduction-band bottom, and the electron gains up to 0.12 eV by exchange with itself."]}, "run_times": ["HSE06 single point, with a search for lower states, in our DFT code (54 atoms): 236 s on 8 vCPUs (AMD EPYC).", "HSE06 relaxation, with a search for lower states, in our DFT code, 10 runs (54 atoms): 85 to 1,242 s each on 8 vCPUs (AMD EPYC, Intel Xeon).", "HSE06 band edges of the host in our DFT code (2 atoms): 5 s on 16 vCPUs (AMD EPYC).", "DD-RSH-CAM single point, with a search for lower states, in our DFT code (54 atoms): 211 s on 8 vCPUs (AMD EPYC).", "DD-RSH-CAM relaxation, with a search for lower states, in our DFT code, 10 runs (54 atoms): 161 to 2,163 s each on 8 vCPUs (AMD EPYC, Intel Xeon).", "DD-RSH-CAM band edges of the host in our DFT code (2 atoms): 6 s on 16 vCPUs (AMD EPYC).", "HSE06 single point of a reference in our DFT code, 2 runs (1 atoms): 11 to 15 s each on 8 vCPUs (AMD EPYC).", "r²SCAN+rVV10 single point, with a search for lower states, in our DFT code, 5 runs (54 atoms): 55 to 119 s each on 8 vCPUs (AMD EPYC, Intel Xeon).", "r²SCAN+rVV10 single point of a reference in our DFT code, 2 runs (1 atoms): 4 s each on 8 vCPUs (AMD EPYC).", "G₀W₀ of the host in our DFT code (2 atoms): 8 s on 16 vCPUs (AMD EPYC).", "G₀W₀ of a doped supercell in our DFT code (54 atoms): 170 s on 16 vCPUs (Intel Xeon)."]}